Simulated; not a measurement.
{"series": "Knocking Mo, kicked with any ligands of its own, off a monolayer of MoS₂, along the normal, after a modification (S replaced by F)", "what_changes": "the coverage, and with it the site", "about": "These values are gathered from the members' own records, and the series may have further members that aren't given here. A pair of members is compared in the methods that have both. The methods disagree on it if two put it in opposite orders, each by more than any stated margin, and it's otherwise too close to tell if one is within that margin. Signs are counted likewise. A percentage is null where the mean size is within the margin. Agreement between methods doesn't show that they're right.", "quantities": [{"quantity": "the least kick that takes it off, in eV", "methods_and_checks": [{"for": ["none: Mo from atom 29, with 6 bonds to S"], "about": "Molecular dynamics in r²SCAN in VASP, on few k-points, with each threshold found to within 3%. Where surfaces are compared, each has one site, chosen for its few bonds to the host, and beside a foreign atom if any is. It needn't be the easiest site. A group's atoms all get the same velocity, and the threshold for a recoil of just one of them could be quite different. A sample was searched again in other functionals. Three thresholds in r²SCAN were checked against electron-beam damage. A threshold's largest part is the energy to free an atom, which was checked by 24 elements' cohesive energies, without zero-point or spin–orbit terms. In r²SCAN those are a mean of 0.36 eV (6%) off, and the differences between elements 0.51 eV (25%), of which 94% have the right sign. Those differences miss the mark of 20% that was set beforehand. The three thresholds meet theirs, which counts as a pass for a compound's bare sheet, though only one of them is such a sheet."}, {"for": ["2 in the cell, or 1.4 per nm²: Mo from atom 27, with 6 bonds to F and S", "4 in the cell, or 2.9 per nm²: Mo from atom 21, with 6 bonds to F and S"], "about": "Molecular dynamics in r²SCAN in VASP, on few k-points, with each threshold found to within 3%. Where surfaces are compared, each has one site, chosen for its few bonds to the host, and beside a foreign atom if any is. It needn't be the easiest site. A group's atoms all get the same velocity, and the threshold for a recoil of just one of them could be quite different. A sample was searched again in other functionals. Three thresholds in r²SCAN were checked against electron-beam damage. A threshold's largest part is the energy to free an atom, which was checked by 24 elements' cohesive energies, without zero-point or spin–orbit terms. In r²SCAN those are a mean of 0.36 eV (6%) off, and the differences between elements 0.51 eV (25%), of which 94% have the right sign. The three thresholds meet the marks that were set beforehand, and those differences miss theirs, of 20%. Neither check has a surface of this sort, so it's unchecked."}], "members": [{"member": "none: Mo from atom 29, with 6 bonds to S", "note": "It probably has to squeeze past another atom.", "r²SCAN": 20.4}, {"member": "2 in the cell, or 1.4 per nm²: Mo from atom 27, with 6 bonds to F and S", "note": "It probably has to squeeze past another atom.", "r²SCAN": 17.1}, {"member": "4 in the cell, or 2.9 per nm²: Mo from atom 21, with 6 bonds to F and S", "note": "MoF₂ leaves. It probably has to squeeze past another atom. Its own record lists doubts.", "r²SCAN": 9.27}]}, {"quantity": "the frozen removal energy, in eV", "methods_and_checks": ["In VASP, on few k-points. The energy to take the kicked atoms far away with every atom frozen, theirs and the slab's, as single points on the r²SCAN structure. The slab and the free atoms are each neutral, and each the lowest that a few starting spins led to. The other methods start from r²SCAN's electronic states, and only rVV10 has long-range dispersion. Nothing relaxes, so it's more than a desorption energy. It can't be measured."], "members": [{"member": "none: Mo from atom 29, with 6 bonds to S", "r²SCAN": 13.7, "r²SCAN+rVV10": 14.03, "PBEsol": 15.32, "RPBE": 13.22, "HSE06": 13.87}, {"member": "2 in the cell, or 1.4 per nm²: Mo from atom 27, with 6 bonds to F and S", "r²SCAN": 11.69, "r²SCAN+rVV10": 12.03, "PBEsol": 13.34, "RPBE": 11.17, "HSE06": 11.68}, {"member": "4 in the cell, or 2.9 per nm²: Mo from atom 21, with 6 bonds to F and S", "note": "Its own record lists doubts.", "r²SCAN": 9.16, "r²SCAN+rVV10": 9.5, "PBEsol": 10.66, "RPBE": 8.42, "HSE06": 8.96}], "agreement": {"margin": 0.1, "all methods": {"on_each_member's_sign": {"agree": 3, "disagree": 0}, "on_each_pair's_order": {"agree": 3, "disagree": 0}}, "r²SCAN+rVV10 against r²SCAN": {"on_each_member's_sign": {"agree": 3, "disagree": 0}, "on_each_pair's_order": {"agree": 3, "disagree": 0}, "mean_difference": 0.337, "mean_absolute_difference_as_percent_of_the_mean_size": 2.9, "mean_absolute_difference_in_changes_between_members_as_percent_of_their_mean_size": 0.2}, "PBEsol against r²SCAN": {"on_each_member's_sign": {"agree": 3, "disagree": 0}, "on_each_pair's_order": {"agree": 3, "disagree": 0}, "mean_difference": 1.59, "mean_absolute_difference_as_percent_of_the_mean_size": 13.8, "mean_absolute_difference_in_changes_between_members_as_percent_of_their_mean_size": 3.3}, "RPBE against r²SCAN": {"on_each_member's_sign": {"agree": 3, "disagree": 0}, "on_each_pair's_order": {"agree": 3, "disagree": 0}, "mean_difference": -0.58, "mean_absolute_difference_as_percent_of_the_mean_size": 5.0, "mean_absolute_difference_in_changes_between_members_as_percent_of_their_mean_size": 5.7}, "HSE06 against r²SCAN": {"on_each_member's_sign": {"agree": 3, "disagree": 0}, "on_each_pair's_order": {"agree": 3, "disagree": 0}, "mean_difference": -0.0133, "mean_absolute_difference_as_percent_of_the_mean_size": 1.1, "mean_absolute_difference_in_changes_between_members_as_percent_of_their_mean_size": 8.1}}}]}